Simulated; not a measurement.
{"formula": "TiFeGa5", "space_group": "P4/mmm", "property": "altermagnetism and spin splitting", "method": {"name": "r²SCAN", "program": "dft", "known_error": "Its classing of a given order agreed with a second analysis for all 137 antiferromagnets in our tests, so it is as sure as the calculated order and structure."}, "notes": ["In the calculated order, spins are opposed in all of the Fe–Fe pairs at 4.03 Å and in none at 5.69 Å. The real crystal's pattern can be another.", "The remaining notes are on the crystal's structure and ground state.", "r²SCAN puts the magnetic metals Cr, Fe and Co too low in energy beside many of their compounds, so one that has been made can seem unstable, most of all where that element is among its competing phases.", "r²SCAN can give a metal moments that are too large, or that the real one lacks, and can choose the wrong order."], "structure": {"cell": {"a": 4.026, "c": 6.584}, "sites": [["Ti", "1a", 0, 0, 0], ["Fe", "1b", 0, 0, 0.5], ["Ga", "1c", 0.5, 0.5, 0], ["Ga", "4i", 0, 0.5, 0.2951]], "relaxed_in": "r²SCAN", "starting_structure": "a calculated one from the Alexandria database"}, "values": {"is_altermagnet": false, "largest_spin_moment_within_a_sphere_μB": 1.79}, "ground_state": {"method": "r²SCAN", "program": "dft", "energy_above_hull_meV_per_atom": 30, "magnetic_order": "antiferromagnetic"}, "notes_on_the_results": {"notes": ["It isn't an altermagnet, since a translation takes one spin's atoms to the other's, which makes the two spins' bands the same at every k-point. None of the orders that were searched is one."]}}